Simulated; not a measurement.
{"formula": "PbBeF4", "space_group": "Pnma", "property": "lattice thermal conductivity", "of": {"temperature_K": 300}, "method": {"name": "harmonic phonons by finite displacements in r²SCAN+rVV10", "program": "Our DFT code for the forces and phonopy 4.13 for the interpolation, with our own scripts for the force constants and sums", "known_error": "In our tests of r²SCAN, 11 of 136 crystals with a measured structure had an imaginary mode, and in 7 crystals whose lowest mode was at 20i to 73i cm⁻¹, VASP's lay within 9 cm⁻¹ of it."}, "notes": ["Wavevectors q are in the reciprocal axes of the conventional cell.", "The vibrations are calculated without spin–orbit coupling, which can shift them with such heavy atoms.", "The remaining notes are on the crystal's structure and ground state.", "Without spin–orbit coupling, the gap in r²SCAN+rVV10 of a halide of Tl or Pb is typically about 10% too narrow.", "With spin–orbit coupling a gap in r²SCAN+rVV10 is usually too narrow, so it needn't be nearer the real one than the gap without."], "caution": "Some of these results are doubtful; see the notes after them.", "structure": {"cell": {"a": 8.736, "b": 5.334, "c": 6.996}, "sites": [["Pb", "4c", 0.2428, 0.25, 0.2512], ["Be", "4c", 0.0584, 0.25, 0.764], ["F", "4c", 0.1328, 0.25, 0.5622], ["F", "4c", 0.2003, 0.25, 0.9021], ["F", "8d", -0.0329, 0.0091, 0.7954]], "relaxed_in": "r²SCAN+rVV10", "starting_structure": "a calculated one from the Materials Project"}, "values": {"conductivity_W_per_m_K": null}, "ground_state": {"method": "r²SCAN+rVV10", "program": "our DFT code", "energy_above_hull_meV_per_atom": 58, "magnetic_order": "none"}, "notes_on_the_results": {"notes": ["No conductivity was calculated, since the Boltzmann equation needs every phonon to be real.", "There are imaginary modes at 6 of the 8 wavevectors that were calculated. The lowest calculated mode is 51i cm⁻¹ at q = (0, 0, 1/2). It has 91% of its kinetic energy on F. F moves furthest. So the crystal would distort at 0 K, unless zero-point motion prevents it. Heat can make such a structure stable, which harmonic phonons can't show.", "The remaining notes are on the crystal's structure and ground state.", "The crystal's relaxation moved far from the starting structure.", "The crystal lies 58 meV per atom above another structure of this formula, one built by analogy with a form of SrBeF₄, in space group P2_1/c."]}, "run_times": {"this_property": ["Our DFT code, r²SCAN+rVV10 single point (24 atoms, 32 k-points): 18 s on 4 vCPUs (AMD EPYC).", "Our DFT code, r²SCAN+rVV10 single point, 93 runs: from 4 s (24 atoms, 32 k-points) to 28 s (48 atoms, 16 k-points) on 16 vCPUs, summing to 21 min.", "Our DFT code, r²SCAN DFPT permittivity and Born charges with their ground state (24 atoms, 36 k-points, further k-points of its own for the field's response): 14 s on 16 vCPUs (AMD EPYC).", "phonopy, phonon spectrum and thermal properties from given force constants (24 atoms): 5 s on 4 vCPUs (AMD EPYC).", "phonopy, phonon density of states from given force constants (24 atoms): 2 s on 4 vCPUs (AMD EPYC).", "Together these used 5.8 vCPU-hours."]}}